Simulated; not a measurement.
{"formula": "NiCu", "space_group": "P4/nmm", "property": "orbital make-up of the electronic states", "method": {"name": "r²SCAN, with Löwdin's projections of the states", "program": "our DFT code", "known_error": "In our tests on 61 crystals, our DFT code and VASP agreed within 0.05 eV on a centre and 1 point on a share nine times in ten, but another choice of orbitals often changes a share by 10 to 60% of itself, and typically moves a centre by 0.1 eV, or by 0.3 for an early metal's d and 0.7 for a metal's p."}, "notes": ["Our DFT code projects the states on free atoms' orbitals, made orthogonal by Löwdin's method, and our own script averages over energy, so counts and shares are approximate.", "A shell's centre is the mean energy of the middle 80% of its filled states, over all its element's atoms, and its marks are the means around their 10% and 90% points. Its count includes its share of the bonds, so a formally empty shell has one too.", "Energies are from the Fermi level, and states are counted down to −12 eV. A shell may have gaps between its marks, so its centre is a mean and needn't be a level. Weight in a distant band can pull a mark far out, and the centre too.", "Densities of states are of both spins, and are converged to about 5%, except beside narrow peaks and in dips. Those at the Fermi level are averaged over about 0.1 eV, so beside a steep edge they take in its tail.", "The rest of the states lies in shells that aren't named, such as most elements' outer s, or in no orbital, as between the atoms. Most metals' empty p shells aren't projected on, so their neighbours' counts and shares take in part of that weight.", "The remaining notes are on the crystal's structure and ground state.", "r²SCAN can give a metal moments that are too large, or that the real one lacks, and can choose the wrong order."], "caution": "The crystal's structure or ground state is in some doubt; see the notes after the results.", "structure": {"origin_choice": 2, "cell": {"a": 2.489, "c": 7.073}, "sites": [["Ni", "2c", 0.25, 0.25, 0.1176], ["Cu", "2c", 0.25, 0.25, 0.629]], "relaxed_in": "r²SCAN", "starting_structure": "a calculated one from the Alexandria database"}, "values": {"filled_shells": {"Ni 3d": {"electrons_per_atom": 8.8, "centre_eV": -2.14, "lower_mark_eV": -4.2, "upper_mark_eV": -0.7}, "Cu 3d": {"electrons_per_atom": 9.8, "centre_eV": -3.01, "lower_mark_eV": -4.6, "upper_mark_eV": -1.6}}, "states_at_the_fermi_level_per_eV_per_atom": 0.68, "mean_states_per_eV_per_atom_in_ranges_from_the_fermi_level": {"−1.5 to 0 eV": 1.52, "−0.3 to 0 eV": 0.68, "0 to 0.3 eV": 0.89, "0 to 1.5 eV": 0.45}, "shares_at_the_fermi_level_percent": {"Ni 3d": 75, "Cu 3d": 9, "the rest": 16}, "states_at_the_fermi_level_per_eV_per_atom_of_its_element": {"Ni 3d": 1.02, "Cu 3d": 0.12}}, "ground_state": {"method": "r²SCAN", "program": "our DFT code", "energy_above_hull_meV_per_atom": 30, "magnetic_order": "ferromagnetic", "kind_of_order_is_decided_in_this_method": false}, "notes_on_the_results": {"notes": ["Within 1.5 eV of the Fermi level the density of states, per eV and atom and averaged over about 0.1 eV, is highest (2.69) at −1.10 eV. Within 1.5 eV of the Fermi level it is lowest (0.28) at the upper end of that range.", "The remaining notes are on the crystal's structure and ground state.", "The magnetic order is undecided, since the lowest states are too close to rank with confidence."]}, "run_times": {"this_property": ["Our DFT code, r²SCAN single point with density of states (4 atoms, 980 k-points, 6,760-point k-mesh for the density of states, spin-polarised): 50 s on 4 vCPUs (AMD EPYC)."]}}